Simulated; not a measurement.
{"formula": "GaAl7O12", "space_group": "R-3", "property": "point defect", "of": {"defect": "Si on Al's site", "site": ["Al", "6c", 0, 0, 0.3511]}, "method": {"name": "HSE06 supercell at one k-point, with the atoms relaxed from where r²SCAN left them after a search in PBEsol, and corrected for its size, with r²SCAN's changes of energy in a larger supercell of 160 atoms", "program": "VASP 6.6.1, with our DFT code for the band gap and the permittivities, and pydefect 0.10.1 for the correction", "known_error": "Twenty donors' levels were 0.13 eV from measured ones on average, but the eight deeper than 0.1 eV were 0.3 off and the worst 1.2; those tests had no larger supercell and no relaxation in the hybrid."}, "notes": ["Only the nearest neighbours are listed, so longer bonds may be left out. An element's sites are numbered in the order in which the structure lists them.", "The remaining notes are on the crystal's structure and ground state.", "The gap in r²SCAN is typically 20 to 30% too narrow, by our tests."], "caution": "Some of these results are doubtful; see the notes after them.", "values": {"host_band_gap_eV": 7.45, "stable_charges": null, "transition_levels": [{"charges": "+1/-1", "above_valence_band_eV": null, "below_conduction_band_eV": null}]}, "structure": {"cell": {"a": 9.575, "c": 13.056}, "sites": [["Ga", "6c", 0, 0, 0.1435], ["Al", "6c", 0, 0, 0.3511], ["Al", "18f", 0.0017, 0.5011, 0.1475], ["Al", "18f", 0.0024, 0.5004, 0.3514], ["O", "18f", 0.0005, 0.347, 0.7513], ["O", "18f", 0.0025, 0.1565, 0.2523], ["O", "18f", 0.0138, 0.179, 0.5833], ["O", "18f", 0.0139, 0.8276, 0.0815]], "relaxed_in": "r²SCAN", "starting_structure": "an ordered model of a disordered alloy, made by putting other elements into a structure from the Materials Project or the Crystallography Open Database and relaxing it with the learned potential PET-OMat"}, "ground_state": {"method": "r²SCAN", "program": "our DFT code", "energy_above_hull_meV_per_atom": 8, "magnetic_order": "none"}, "notes_on_the_results": {"notes": ["Charges from +1 to −1 were calculated, in a supercell of 80 atoms whose images lie 9.6 Å apart. There, at one mean-value k-point, away from Γ, VASP relaxed 69 defect structures with PBEsol, and then, with r²SCAN, the best at each charge that the defect held. A relaxation stops, often at its first step in the second functional, once it is predicted to gain under 4 meV more in the first or 8 meV in the second, and that gain is counted. One that runs out of steps may have up to 50 meV left. The size correction (after Kumagai and Oba) uses a static permittivity of 9.6 to 12.0 by axis. Each of three sites of Al had its own search through the charges. The numbers here are for the site Al1, on which the defect costs least in r²SCAN, to within 0.05 eV, at a charge of 0.", "VASP then relaxed the perfect cell and four of the defect's structures in HSE06, on the same lattice. The perfect cell's atoms moved by up to 0.01 Å, which gained 0.01 eV, and the defect's structures were given the same moves beforehand. The valence-band top is the perfect cell's highest level, moved by r²SCAN's step from its k-point to the true top. The gap of 7.45 eV is HSE06's by our DFT code on r²SCAN's structure, plus the 0.05 eV by which relaxing widened it at the cell's k-point.", "With r²SCAN, VASP also relaxed the states that are stable or nearly so in a larger supercell, of 160 atoms whose images lie 11.9 Å apart, and corrected them likewise. That changed their energies by −0.04 eV at +1, −0.05 eV at 0 and +0.40 eV at −1. HSE06 wasn't run in that cell, and its energies at those charges are given the same changes.", "As the Fermi level rises through the gap, the defect's charge seems to go from +1 to −1. (+1/−1) isn't settled: at a charge of 0, the study in r²SCAN, with self-interaction taken out, traps its electron, and the hybrid binds it less than that study does, and by under 0.6 eV if at all, starting from a structure from that study. Whatever that state's energy, the charges +1 and −1 cross 6.82 eV above the valence-band top and 0.63 eV below the conduction-band bottom, so the donor level is at least that deep. The charge of −1 may not be stable at all, since the state at a charge of 0 may lie lower.", "Counting from the valence-band top, the study from r²SCAN's energies, in HSE06's gap of 7.40 eV on r²SCAN's structure, has (+1/0) at 6.18 eV. That study's energy at a charge of 0 isn't plain r²SCAN's, whose self-interaction tends to spread a carrier. The trapped electron's energy is taken from its orbital, as calculated in the same structure without that carrier. Not all of that study's levels are settled.", "At a charge of +1, it has 6 O at 1.77 to 1.87 Å, where Al had 6 O at 1.86 to 1.97 Å. At a charge of −1, it has 6 O at 1.70 to 1.89 Å, where Al had 6 O at 1.86 to 1.97 Å.", "The defect's own relaxation in HSE06 gained 0.01 eV at +1 and 0.02 eV at −1. With self-interaction taken out, the study in r²SCAN traps an electron 1.22 eV from the conduction-band bottom, at a charge of 0. Methods can differ by half an eV or more on such a carrier, even on one structure.", "The levels on the other sites are only for information, and are from r²SCAN's energies in the first supercell, counted from HSE06's valence-band top. On Al3 it costs as much in mid-gap, and has (+1/0) at 6.27 eV; (0/−2) unsettled at 7.32 eV; (−2/−3) at 7.35 eV. On Al2 it costs 0.07 eV more in mid-gap, and has (+1/0) at 6.31 eV.", "These further numbers aren't settled. A state at a charge of 0 isn't counted, since a carrier is bound less than in r²SCAN with its self-interaction taken out. If it is counted, then by HSE06's own states, at +1, 0 and −1, the metastable (+1/0) lies 0.48 eV below the conduction-band bottom.", "No starting structure put a second electron into the first one's distortion, so a state with two may lie lower than any here, which would deepen its level or add one.", "HSE06 often makes so wide a gap too narrow, by a few tenths of an eV or, in the widest, by over 2 eV, so levels may lie further from one edge or both than is given, and one just inside the true gap may be missed."]}, "run_times": {"this_property": ["Our DFT code, r²SCAN single point (40 atoms, 32 k-points): 21 s on 4 vCPUs (AMD EPYC 7R32).", "Our DFT code, HSE06 single point with band energies (40 atoms, 3×3×3 k-mesh, bands at 4 k-points): 71 s on 16 vCPUs (AMD EPYC 9R45).", "Our DFT code, r²SCAN single point with band energies (40 atoms, 54 k-points, bands at 4 k-points): 31 s on 4 vCPUs (AMD EPYC 7R43).", "Our DFT code, r²SCAN DFPT Γ-point phonons, permittivity and Born charges with their ground state (40 atoms, 32 k-points, further k-points of its own for the field's response): 69 s on 16 vCPUs (AMD EPYC).", "pydefect, finite-size charge corrections, 86 runs: 2 to 3 s each on 4 vCPUs, summing to 3.2 min.", "Its runs, timed or not, include those on the perfect crystal, and the semilocal search for the defect's structures."]}}